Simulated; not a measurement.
{"formula": "KAgScBr6", "space_group": "C2", "property": "effective masses", "method": {"name": "r²SCAN+rVV10 without spin–orbit coupling or phonons, as the bare bands' conductivity masses, averaged over each edge's carriers at 300 K", "program": "The DFT code and BoltzTraP2 26.3.1"}, "notes": ["A carrier's mass is the harmonic mean over directions.", "The distance to the next band is the least at one k-point, among the states within 0.1 eV of the edge.", "The moments are held in their order, which a real crystal may have lost at 300 K. Another order, even of nearly the same energy, can halve or double a heavy mass.", "Values are capped at 50 mₑ. A heavier mass is only rough, and the interpolation's noise can make it far too light.", "The remaining notes are on the crystal's structure and ground state.", "Without a U, the gap in r²SCAN+rVV10 of a compound with moments on an open d shell can be several times too narrow.", "r²SCAN+rVV10 can choose the wrong magnetic order, or give one to a crystal that really has none."], "caution": "Some of these results are doubtful; see the notes after them.", "structure": {"cell": {"a": 7.332, "b": 11.535, "c": 6.879, "beta": 95.07}, "sites": [["K", "2a", 0, 0, 0], ["Ag", "2b", 0, 0.3169, 0.5], ["Sc", "2b", 0, 0.6621, 0.5], ["Br", "4c", 0.1166, 0.484, 0.7349], ["Br", "4c", 0.1718, 0.7977, 0.7483], ["Br", "4c", 0.1987, 0.1605, 0.6979]], "relaxed_in": "r²SCAN+rVV10", "starting_structure": "a calculated one from the Alexandria database"}, "values": {"electron_mass_mₑ": 6.1, "electron_masses_by_direction_mₑ": {"along b": 2.5, "at 2° from c": 12, "at 2° from the normal to the bc plane": "over 50"}, "electron_density_of_states_mass_mₑ": 5.9, "effective_density_of_conduction_states_at_300_K_per_cm3": 3.6e+20, "distance_to_the_next_conduction_band_of_its_spin_eV": 2.66, "hole_mass_mₑ": 7.2, "hole_masses_by_direction_mₑ": {"along b": 3.3, "at 12° from the normal to the ab plane": 12, "at 12° from a": 34}, "hole_density_of_states_mass_mₑ": 8.7, "effective_density_of_valence_states_at_300_K_per_cm3": 6.4e+20, "distance_to_the_next_valence_band_of_its_spin_eV": 0.17}, "ground_state": {"method": "r²SCAN+rVV10", "program": "dft", "energy_above_hull_meV_per_atom": 52, "magnetic_order": "antiferromagnetic"}, "notes_on_the_results": {"notes": ["Electrons: 2.50 mₑ along b, 12.3 at 2° from c and 140 at 2° from the normal to the bc plane, with a harmonic mean of 6.13. Their density-of-states mass, with all bands and valleys, is 5.91 mₑ. At the edge's own wavevector, the next band of its spin lies 2.83 eV higher. Among the states within 0.1 eV of the edge, that vertical distance falls to about 2.66 eV.", "The gap of these bands, 0.40 eV, is well under HSE06's, 1.12, so their edges may be other states than the real ones, or have other shapes.", "The magnetic cell is twice as large as the crystal's primitive cell. That folds the bands, so the next band can be the same one, brought from another wavevector."], "on_the_method": {"known_error": "We have no test on magnets or on bands as narrow as its electrons' and holes', whose masses depend strongly on the functional, and whose real carriers often hop as small polarons."}}, "run_times": {"this_property": ["r²SCAN+rVV10 single point with band energies, 5 runs (18 atoms, 72 k-points, spin-polarised): from 40 s (bands at 32 k-points) to 2.6 min (bands at 320 k-points) on 16 vCPUs (Intel Xeon), summing to 8.4 min.", "BoltzTraP2, band interpolation and Boltzmann transport (18 atoms, 8 bands, 301 irreducible k-points): 5 s on 4 vCPUs (AMD EPYC).", "Together these used 2.2 vCPU-hours."]}}